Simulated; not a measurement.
{"what": "Decomposition of cyclo[CH2CH2CH2CH2CH2CH2] in the gas", "formula": "C6H12", "about": "The first step by which one uncharged molecule falls into two, in the gas, which competes with atomic layer deposition. Routes of several steps, chains of radicals, reactions between molecules and those on surfaces weren't searched, and any of them can be far faster. The molecule is a precursor, a co-reactant or a possible by-product of a cycle that deposits a conductor, and may never have been made. Formulas show which atoms are joined, and no multiple bonds.", "method": {"program": "The DFT code, in Gaussian basis sets, with all electrons and scalar relativity (X2C), but for the values that are marked as in plane waves.", "search": "The learned potential OrbMol-v2 searched each species' shapes, conformers and spins. It also ranked the breaking of every bond outside a ring, and the usual eliminations, in which an atom or group moves through a ring of up to six to another that then leaves. It sought the saddles of up to six with low products. DFT followed the loss of each ligand from a metal, and what the potential found likeliest of the rest. Retro-ene steps, those that break two bonds of a ring, and most within one alkyl group weren't searched.", "structures": "The lowest few forms of each low spin, and the saddles, were relaxed in PBE0-D3(BJ), which also gave the harmonic vibrations. That used x2c-TZVPPall on C and H, and the energies' basis on other atoms.", "energies": "Single points on those structures, each with a search for lower electronic states, in x2c-TZVPPall (quadruple zeta from K on) with added diffuse functions, and with no counterpoise correction. Open shells are unrestricted, and so is a singlet where that lowers it. Each species has the spin that is lowest in ωB97M-V, which is the main method, and a saddle has the molecule's. ωB97M(2) is a double hybrid, which can fail badly for a partly filled d shell.", "CCSD(T)": "On restricted Hartree–Fock orbitals, in x2c-TZVPPall, plus MP2's change on going to x2c-QZVPPall with added diffuse functions. Hf to Hg instead have cc-pwCVTZ-PP and cc-pwCVQZ-PP, with core potentials. The valence is correlated, with any shells just under it. It isn't extrapolated to a complete basis.", "plane_waves": "Four functionals that are used on metals' surfaces are shown for comparison, and enter no rate. They are PAW single points on the same structures and spins, with 10 Å or more between periodic images, and cutoffs centred on 510 or 570 eV. RPBE has no dispersion, and optB88-vdW is close kin to rev-vdW-DF2, so their agreement shows little.", "thermal_terms": "An ideal gas of rigid rotors with unscaled harmonic vibrations, in one conformer. The entropy of modes under about 100 cm⁻¹ is damped by Grimme's formula. All the methods share these terms, and the spin–orbit shift.", "charges_and_bond_orders": "Intrinsic charges come from the DFT code's own form of intrinsic atomic orbitals, and bond orders are Wiberg–Mayer indices in similar orbitals.", "rates": "A channel with a saddle has transition-state theory's rate, with no tunnelling. One without is a rough ceiling, as no path was calculated: the equilibrium constant, times the rate at which its products would rejoin at every collision of hard spheres 5 Å across. That ceiling and kT/h cap every channel. A barrier to rejoining, a change of spin or the need to line up can make the real rate lower by powers of ten. Each is then slowed to 100 Pa of N2 by Lindemann and Hinshelwood's formula, with strong collisions and harmonic states. They're forward rates alone, and an error of 10 kJ/mol changes one 8-fold at 300 °C. The shared entropies' error can be tenfold too, and isn't in the spread."}, "check_against_measurements": "On 36 measured main-group bond enthalpies (nearly all to H, halogens or alkyls, and none of them to Ga or In), ωB97M-V is off by a mean of 10 kJ/mol (3.1%), and passes the marks that were set beforehand. A check on 9 measured activation energies (of β-hydride elimination from alkyls of B, Al and Ga, and of the decay of SiH4, Si2H6 and GeH4) missed its marks, as only 5 gave a saddle in PBE0. With ωB97M-V added for such saddles, 9 of the same cases give one, and ωB97M-V is off by a mean of 10 kJ/mol (6.3%), and most on Si2H6, whose saddle lies under its products. Its changes between like molecules are 83% off, and too few are clear for a verdict. Against 5 measured rates of silanes' and aluminium alkyls' eliminations at high pressure, the rates were off by a mean factor of 18.1 in ωB97M-V, 19.8 in PBE0-D3(BJ) and 86.0 in r²SCAN-D4. As free-energy barriers, in ωB97M-V, 8 differences between them of over 0.2 eV (0.68 on average) were 29% off, and 100% had the right sign. So ωB97M-V missed our pass mark (tenfold, with differences under 50% off and 85% right in sign). No transition metal's rate was checked, nor the slowing at low pressure.", "searched": {"starts_of_the_molecule": 16, "channels_ranked_by_the_learned_potential": 2, "saddles_sought": 1, "saddles_that_it_found": 1}, "doubts": ["A molecule with a ring or a multiple bond often falls apart fastest by a shift of hydrogen, a retro-ene step or its ring's opening, which the total lacks."], "channels": [{"reaction": "cyclo[CH2CH2CH2CH2CH2CH2] → cyclo[CH2CH2CH2CH2CH2CH] + H", "how": "a covalent bond breaks", "products_less_the_molecule": {"enthalpy_at_298_K_kJ_per_mol": {"ωB97M-V": 412.0, "PBE0-D3(BJ)": 395.0, "r²SCAN-D4": 388.3, "ωB97M(2)": 415.9, "CCSD(T)": 413.8}, "agreement": "They agree on its sign, and span 28 kJ/mol, or 7% of ωB97M-V's.", "the_same_in_plane_waves": {"rev-vdW-DF2": 405.5, "r²SCAN+rVV10": 388.5, "optB88-vdW": 402.0, "RPBE": 380.1}, "PBE0-D3(BJ)_entropy_at_298_K_and_1_bar_J_per_mol_K": 141}, "ceiling_on_the_forward_rate_at_300_°C": {"log10_per_s_in_100_Pa_of_N2": {"ωB97M-V": -19.5, "PBE0-D3(BJ)": -17.9, "r²SCAN-D4": -17.3, "ωB97M(2)": -19.8, "CCSD(T)": -19.6}, "in_ωB97M-V": {"at_high_pressure": {"log10_per_s": -19.5, "Arrhenius_energy_kJ_per_mol": 415, "log10_of_the_prefactor_per_s": 18.4}, "log10_of_the_share_of_10_Pa_of_this_reactant_that_this_step_alone_would_split_at_equilibrium": -13.0}}}, {"reaction": "cyclo[CH2CH2CH2CH2CH2CH2] → cyclo[CH2CH2CH2CH2CHCH] + H2", "how": "H moves from C to H through a ring of 4 atoms, and the bond between that H and C breaks", "products_less_the_molecule": {"enthalpy_at_298_K_kJ_per_mol": {"ωB97M-V": 123.1, "PBE0-D3(BJ)": 132.0, "r²SCAN-D4": 121.6, "ωB97M(2)": 124.4, "CCSD(T)": 119.4}, "agreement": "They agree on its sign, and span 13 kJ/mol, or 10% of ωB97M-V's.", "the_same_in_plane_waves": {"rev-vdW-DF2": 108.0, "r²SCAN+rVV10": 122.9, "optB88-vdW": 105.1, "RPBE": 97.6}, "PBE0-D3(BJ)_entropy_at_298_K_and_1_bar_J_per_mol_K": 142}, "saddle": {"notes": "It's the lowest of 16 tries with the learned potential, refined in ωB97M-V. It was followed downhill to both sides in ωB97M-V. PBE0-D3(BJ) gave no saddle, so for this barrier the molecule's structure and vibrations are ωB97M-V's too.", "over_the_molecule": {"enthalpy_at_298_K_kJ_per_mol": {"ωB97M-V": 499.3, "PBE0-D3(BJ)": 489.0, "r²SCAN-D4": 480.6, "ωB97M(2)": 506.5, "CCSD(T)": 494.8}, "agreement": "They agree on its sign, and span 26 kJ/mol, or 5% of ωB97M-V's.", "the_same_in_plane_waves": {"rev-vdW-DF2": 455.0, "r²SCAN+rVV10": 481.9, "optB88-vdW": 460.3, "RPBE": 453.7}, "ωB97M-V_entropy_at_298_K_and_1_bar_J_per_mol_K": 22}, "in_ωB97M-V": {"imaginary_wavenumber_cm⁻¹": 1927, "breaking": [{"bond": "C–H", "length_Å": 1.576, "PBE0_order": 0.46}, {"bond": "C–H", "length_Å": 1.576, "PBE0_order": 0.46}], "forming": [{"bond": "H–H", "length_Å": 0.973, "PBE0_order": 0.45}], "atoms_Å": "C 0.000 0.000 0.000; H 0.708 -0.743 -0.371; H -0.679 -0.522 0.681; C -0.806 0.593 -1.154; H -1.292 -0.200 -1.726; H -0.127 1.108 -1.840; C -1.856 1.584 -0.641; H -2.607 1.033 -0.068; H -2.374 2.057 -1.476; C -1.209 2.631 0.249; H -1.102 3.584 -0.241; H -1.367 3.707 1.390; C -0.211 2.192 1.197; H -0.427 3.690 1.639; H -0.449 2.148 2.247; C 0.747 1.094 0.769; H 1.257 0.671 1.634; H 1.516 1.517 0.117"}}, "forward_rate_at_300_°C": {"log10_per_s_in_100_Pa_of_N2": {"ωB97M-V": -31.3, "PBE0-D3(BJ)": -30.3, "r²SCAN-D4": -29.5, "ωB97M(2)": -31.9, "CCSD(T)": -30.8}, "in_ωB97M-V": {"at_high_pressure": {"log10_per_s": -31.3, "Arrhenius_energy_kJ_per_mol": 505, "log10_of_the_prefactor_per_s": 14.8}, "log10_of_the_share_of_10_Pa_of_this_reactant_that_this_step_alone_would_split_at_equilibrium": -0.1}}}], "these_channels_together": {"conditions": "10 Pa of the vapour in 100 Pa of N2. In ωB97M-V at 300 °C the fastest is cyclo[CH2CH2CH2CH2CH2CH2] → cyclo[CH2CH2CH2CH2CH2CH] + H, which has only a ceiling. It's for single molecules, with no oligomer counted.", "fastest_of_them_at_300_°C": "the same in every method", "log10_of_the_ceiling_on_the_forward_rate_per_s": {"100 °C": {"ωB97M-V": -39.6, "PBE0-D3(BJ)": -37.3, "r²SCAN-D4": -36.3, "ωB97M(2)": -40.2, "CCSD(T)": -39.9}, "200 °C": {"ωB97M-V": -27.4, "PBE0-D3(BJ)": -25.6, "r²SCAN-D4": -24.8, "ωB97M(2)": -27.9, "CCSD(T)": -27.6}, "300 °C": {"ωB97M-V": -19.5, "PBE0-D3(BJ)": -17.9, "r²SCAN-D4": -17.3, "ωB97M(2)": -19.8, "CCSD(T)": -19.6}, "400 °C": {"ωB97M-V": -13.8, "PBE0-D3(BJ)": -12.5, "r²SCAN-D4": -12.0, "ωB97M(2)": -14.1, "CCSD(T)": -14.0}}, "spread_across_methods_in_powers_of_ten": {"100 °C": 3.9, "200 °C": 3.0, "300 °C": 2.5, "400 °C": 2.1}, "°C_at_which_the_ceiling_on_the_forward_rate_reaches_0.01_per_s": {"ωB97M-V": 790, "PBE0-D3(BJ)": 745, "r²SCAN-D4": 730, "ωB97M(2)": 800, "CCSD(T)": 790}, "°C_at_which_cyclo[CH2CH2CH2CH2CH2CH2] → cyclo[CH2CH2CH2CH2CH2CH] + H_alone_would_split_1%_of_10_Pa_of_its_reactant_at_equilibrium": {"ωB97M-V": "over 800", "PBE0-D3(BJ)": "over 800", "r²SCAN-D4": "over 800", "ωB97M(2)": "over 800", "CCSD(T)": "over 800"}}, "species": [{"species": "cyclo[CH2CH2CH2CH2CH2CH2]", "spin_in_ωB97M-V": "singlet", "in_PBE0-D3(BJ)": {"bond_lengths_Å": {"C–H": [1.09, 1.1], "C–C": [1.52]}, "dipole_moment_D": 0.0, "highest_filled_level_eV": -8.3, "orbital_gap_eV": 8.17, "zero_point_energy_kJ_per_mol": 447.7, "entropy_at_298_K_J_per_mol_K": 297, "atoms_Å": "C 0.000 0.000 0.000; H 0.659 -0.780 -0.390; H -0.657 -0.484 0.732; C -0.849 0.586 -1.120; H -1.452 -0.196 -1.589; H -0.188 0.981 -1.902; C -1.741 1.709 -0.609; H -2.470 1.294 0.098; H -2.318 2.140 -1.432; C -0.927 2.788 0.091; H -0.270 3.273 -0.641; H -1.586 3.569 0.481; C -0.079 2.202 1.211; H -0.739 1.808 1.992; H 0.525 2.984 1.680; C 0.814 1.080 0.700; H 1.391 0.648 1.523; H 1.543 1.494 -0.007"}}, {"species": "cyclo[CH2CH2CH2CH2CH2CH]", "spin_in_ωB97M-V": "doublet", "in_PBE0-D3(BJ)": {"bond_lengths_Å": {"C–H": [1.08, 1.09, 1.1], "C–C": [1.49, 1.52, 1.53]}, "atoms_Å": "C 0.000 0.000 0.000; H 0.078 0.396 -1.005; C 1.191 -0.607 0.645; H 2.113 -0.187 0.235; H 1.225 -1.687 0.414; C 1.158 -0.454 2.166; H 1.972 -1.027 2.617; H 1.330 0.597 2.422; C -0.184 -0.890 2.735; H -0.333 -1.958 2.536; H -0.190 -0.772 3.821; C -1.326 -0.099 2.114; H -1.208 0.960 2.369; H -2.286 -0.419 2.528; C -1.339 -0.246 0.592; H -1.664 -1.275 0.354; H -2.089 0.412 0.147"}}, {"species": "H", "spin_in_ωB97M-V": "doublet"}, {"species": "cyclo[CH2CH2CH2CH2CHCH]", "spin_in_ωB97M-V": "singlet", "in_PBE0-D3(BJ)": {"bond_lengths_Å": {"C–H": [1.09, 1.1], "C–C": [1.33, 1.5, 1.52]}, "atoms_Å": "C 0.000 0.000 0.000; H 0.734 0.798 -0.061; C -0.341 -0.655 -1.104; H 0.104 -0.367 -2.052; C -1.314 -1.793 -1.121; H -0.927 -2.595 -1.757; H -2.247 -1.466 -1.598; C -1.597 -2.319 0.279; H -0.741 -2.911 0.620; H -2.459 -2.991 0.264; C -1.824 -1.171 1.250; H -2.100 -1.547 2.238; H -2.665 -0.565 0.896; C -0.583 -0.294 1.347; H 0.176 -0.781 1.973; H -0.820 0.645 1.856"}}, {"species": "H2", "spin_in_ωB97M-V": "singlet", "in_PBE0-D3(BJ)": {"bond_lengths_Å": {"H–H": [0.74]}, "atoms_Å": "H 0.000 0.000 0.000; H -0.017 0.678 -0.309"}}], "relaxed_again_in_plane_waves": {"method": "From the same search, relaxed in rev-vdW-DF2 with the spin held, and with vibrations by finite differences. Its entropy is harmonic, at 1 bar, with softer modes raised to 50 cm⁻¹.", "species": [{"species": "cyclo[CH2CH2CH2CH2CH2CH2]", "in_rev-vdW-DF2": {"spin": "singlet", "entropy_at_298_K_J_per_mol_K": 299, "wavenumbers_cm⁻¹_(imaginary_as_negative)": "229 229 377 420 421 508 772 772 793 853 853 889 889 1016 1016 1017 1041 1078 1090 1144 1246 1246 1253 1253 1307 1322 1328 1328 1341 1341 1431 1431 1435 1435 1441 1455 2904 2904 2904 2913 2913 2918 2960 2960 2962 2962 2963 2967"}}]}, "run_times": ["search over shapes, conformers and spins, with the learned potential OrbMol-v2, 4 runs (2 to 18 atoms): 13 to 27 s each on 4 vCPUs (AMD EPYC).", "rev-vdW-DF2 relaxations and vibrations in plane waves, in the DFT code (18 atoms): 702 s on 8 vCPUs (AMD EPYC).", "single points in four functionals in plane waves, in the DFT code, 8 runs (1 to 18 atoms): 44 to 204 s each on 8 vCPUs (AMD EPYC).", "PBE0-D3(BJ) relaxations and vibrations, in the DFT code, 2 runs (17 to 18 atoms): 44 to 74 s each on 8 vCPUs (AMD EPYC).", "single points in four functionals, with PBE0's charges and bond orders, in the DFT code, 4 runs (17 to 18 atoms): 38 to 72 s each on 8 vCPUs (AMD EPYC).", "survey of the ways to fall apart, with the learned potential OrbMol-v2 (18 atoms): 22 s on 4 vCPUs (AMD EPYC).", "CCSD(T) in a triple-zeta basis, and MP2 in a quadruple-zeta one, in the DFT code, 5 runs (16 to 18 atoms): 56 to 305 s each on 16 vCPUs (AMD EPYC).", "PBE0-D3(BJ) relaxations and vibrations, in the DFT code, 3 runs (1 to 16 atoms): 3 to 71 s each on 4 vCPUs (AMD EPYC).", "single points in four functionals, with PBE0's charges and bond orders, in the DFT code, 3 runs (1 to 16 atoms): 4 to 70 s each on 4 vCPUs (AMD EPYC).", "CCSD(T) in a triple-zeta basis, and MP2 in a quadruple-zeta one, in the DFT code, 2 runs (1 to 2 atoms): 2 to 3 s each on 4 vCPUs (AMD EPYC).", "search for a saddle point, with the learned potential OrbMol-v2 (18 atoms): 256 s on 4 vCPUs (AMD EPYC).", "PBE0-D3(BJ) saddle search and vibrations, in the DFT code (18 atoms): 61 s on 8 vCPUs (AMD EPYC).", "an ωB97M-V saddle search, with no result as it stopped with an error, 2 runs: 564 to 566 s each on 8 vCPUs (AMD EPYC).", "ωB97M-V saddle search, relaxations and vibrations, in the DFT code (18 atoms): 244 s on 16 vCPUs (AMD EPYC)."]}